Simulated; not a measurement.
{"formula": "PbBeF4", "space_group": "Pnma", "property": "infrared spectrum", "method": {"name": "r²SCAN+rVV10, from the harmonic vibrations at Γ and the Born charges, with the response to a field in r²SCAN", "program": "dft", "known_error": "In our tests of r²SCAN on 200 measured infrared and Raman lines of 41 crystals, half of the frequencies were within 1.6% and nine in ten within 7%, soft ones worst, but no intensity was compared with a measurement."}, "notes": ["By symmetry, the optical modes are 11Ag + 7B1g + 11B2g + 7B3g, seen in Raman spectra alone; 10B1u + 6B2u + 10B3u, seen in infrared spectra alone; and 7Au, seen in neither.", "Only a few kinds of bond are examined in naming a mode's motion, so it may also stretch others.", "The lines are at their harmonic, transverse frequencies, and a negative one is imaginary. Stability away from Γ wasn't calculated. Intensities are areas, averaged over directions and for a mole of the formula as it's written. A relative one has the largest as 100, and is null where symmetry forbids the line. Brackets give the direction of the field that is absorbed. Only the main shares of the kinetic energy are given.", "The values leave out spin–orbit coupling.", "The remaining notes are on the crystal's structure and ground state.", "Without spin–orbit coupling, the gap in r²SCAN+rVV10 of a halide of Tl or Pb is typically about 10% too narrow.", "With spin–orbit coupling a gap in r²SCAN+rVV10 is usually too narrow, so it needn't be nearer the real one than the gap without."], "caution": "Some of these results are doubtful; see the notes after them.", "values": {"infrared_active_lines": 26, "strongest_line_cm-1": null, "as_calculated_for_the_unstable_structure": {"strongest_line_cm-1": 857, "its_intensity_km_per_mol": 785, "total_intensity_km_per_mol": 2763, "highest_polar_longitudinal_frequency_cm-1": 965, "lines": [{"frequency_cm-1": -32, "symmetry": "B1g", "relative_intensity": null, "raman_active": true, "kinetic_energy": "F 73%, Pb 27%", "motion": "turns BeF₄ groups"}, {"frequency_cm-1": -16, "symmetry": "B3g", "relative_intensity": null, "raman_active": true, "kinetic_energy": "F 84%, Pb 16%", "motion": "turns BeF₄ groups"}, {"frequency_cm-1": 19, "symmetry": "Au", "relative_intensity": null, "raman_active": false, "kinetic_energy": "Pb 66%, F 34%"}, {"frequency_cm-1": 35, "symmetry": "B3u (∥ a)", "relative_intensity": 0, "raman_active": false, "kinetic_energy": "Pb 59%, F 36%"}, {"frequency_cm-1": 46, "symmetry": "Ag", "relative_intensity": null, "raman_active": true, "kinetic_energy": "Pb 94%"}, {"frequency_cm-1": 48, "symmetry": "B3g", "relative_intensity": null, "raman_active": true, "kinetic_energy": "Pb 70%, F 30%"}, {"frequency_cm-1": 56, "symmetry": "Ag", "relative_intensity": null, "raman_active": true, "kinetic_energy": "Pb 75%, F 24%"}, {"frequency_cm-1": 57, "symmetry": "B1g", "relative_intensity": null, "raman_active": true, "kinetic_energy": "Pb 52%, F 46%"}, {"frequency_cm-1": 66, "symmetry": "Au", "relative_intensity": null, "raman_active": false, "kinetic_energy": "F 93%", "motion": "turns BeF₄ groups"}, {"frequency_cm-1": 67, "symmetry": "B2u (∥ b)", "relative_intensity": 8, "raman_active": false, "kinetic_energy": "F 91%", "motion": "turns BeF₄ groups"}, {"frequency_cm-1": 69, "symmetry": "B2g", "relative_intensity": null, "raman_active": true, "kinetic_energy": "Pb 64%, F 34%"}, {"frequency_cm-1": 83, "symmetry": "B1u (∥ c)", "relative_intensity": 1, "raman_active": false, "kinetic_energy": "Pb 80%, F 18%"}, {"frequency_cm-1": 85, "symmetry": "Ag", "relative_intensity": null, "raman_active": true, "kinetic_energy": "F 87%", "motion": "turns BeF₄ groups"}, {"frequency_cm-1": 87, "symmetry": "B2g", "relative_intensity": null, "raman_active": true, "kinetic_energy": "Pb 53%, F 45%"}, {"frequency_cm-1": 89, "symmetry": "Au", "relative_intensity": null, "raman_active": false, "kinetic_energy": "F 89%", "motion": "turns BeF₄ groups"}, {"frequency_cm-1": 93, "symmetry": "B3g", "relative_intensity": null, "raman_active": true, "kinetic_energy": "F 92%", "motion": "turns BeF₄ groups"}, {"frequency_cm-1": 99, "symmetry": "B1g", "relative_intensity": null, "raman_active": true, "kinetic_energy": "F 78%, Pb 19%", "motion": "shifts BeF₄ groups"}, {"frequency_cm-1": 105, "symmetry": "B2u (∥ b)", "relative_intensity": 12, "raman_active": false, "kinetic_energy": "F 80%, Pb 19%"}, {"frequency_cm-1": 107, "symmetry": "B1u (∥ c)", "relative_intensity": 20, "raman_active": false, "kinetic_energy": "F 66%, Pb 30%", "motion": "shifts BeF₄ groups"}, {"frequency_cm-1": 122, "symmetry": "B3u (∥ a)", "relative_intensity": 4, "raman_active": false, "kinetic_energy": "F 91%", "motion": "turns BeF₄ groups"}, {"frequency_cm-1": 123, "symmetry": "B1g", "relative_intensity": null, "raman_active": true, "kinetic_energy": "F 98%", "motion": "turns BeF₄ groups"}, {"frequency_cm-1": 131, "symmetry": "B2g", "relative_intensity": null, "raman_active": true, "kinetic_energy": "Pb 61%, F 37%"}, {"frequency_cm-1": 132, "symmetry": "B2u (∥ b)", "relative_intensity": 4, "raman_active": false, "kinetic_energy": "F 99%", "motion": "turns BeF₄ groups"}, {"frequency_cm-1": 136, "symmetry": "B3g", "relative_intensity": null, "raman_active": true, "kinetic_energy": "F 88%", "motion": "shifts BeF₄ groups"}, {"frequency_cm-1": 138, "symmetry": "B3u (∥ a)", "relative_intensity": 0, "raman_active": false, "kinetic_energy": "F 61%, Pb 37%"}, {"frequency_cm-1": 141, "symmetry": "Au", "relative_intensity": null, "raman_active": false, "kinetic_energy": "F 79%, Pb 18%", "motion": "shifts BeF₄ groups"}, {"frequency_cm-1": 141, "symmetry": "B1u (∥ c)", "relative_intensity": 0, "raman_active": false, "kinetic_energy": "F 93%", "motion": "turns BeF₄ groups"}, {"frequency_cm-1": 146, "symmetry": "Ag", "relative_intensity": null, "raman_active": true, "kinetic_energy": "F 81%, Pb 15%", "motion": "shifts BeF₄ groups"}, {"frequency_cm-1": 155, "symmetry": "B3u (∥ a)", "relative_intensity": 22, "raman_active": false, "kinetic_energy": "F 75%, Pb 22%"}, {"frequency_cm-1": 159, "symmetry": "B2g", "relative_intensity": null, "raman_active": true, "kinetic_energy": "F 82%", "motion": "shifts BeF₄ groups"}, {"frequency_cm-1": 163, "symmetry": "Ag", "relative_intensity": null, "raman_active": true, "kinetic_energy": "F 86%", "motion": "shifts BeF₄ groups"}, {"frequency_cm-1": 205, "symmetry": "B2g", "relative_intensity": null, "raman_active": true, "kinetic_energy": "F 89%", "motion": "shifts BeF₄ groups"}, {"frequency_cm-1": 209, "symmetry": "B1u (∥ c)", "relative_intensity": 0, "raman_active": false, "kinetic_energy": "F 85%"}, {"frequency_cm-1": 211, "symmetry": "Au", "relative_intensity": null, "raman_active": false, "kinetic_energy": "F 100%", "motion": "bends BeF₄ groups"}, {"frequency_cm-1": 211, "symmetry": "B2u (∥ b)", "relative_intensity": 0, "raman_active": false, "kinetic_energy": "F 100%", "motion": "bends BeF₄ groups"}, {"frequency_cm-1": 249, "symmetry": "B1g", "relative_intensity": null, "raman_active": true, "kinetic_energy": "F 100%", "motion": "bends BeF₄ groups"}, {"frequency_cm-1": 254, "symmetry": "B2g", "relative_intensity": null, "raman_active": true, "kinetic_energy": "F 95%", "motion": "bends BeF₄ groups"}, {"frequency_cm-1": 261, "symmetry": "B3g", "relative_intensity": null, "raman_active": true, "kinetic_energy": "F 100%", "motion": "bends BeF₄ groups"}, {"frequency_cm-1": 266, "symmetry": "B1u (∥ c)", "relative_intensity": 1, "raman_active": false, "kinetic_energy": "F 93%", "motion": "bends BeF₄ groups"}, {"frequency_cm-1": 268, "symmetry": "B3u (∥ a)", "relative_intensity": 1, "raman_active": false, "kinetic_energy": "F 99%", "motion": "bends BeF₄ groups"}, {"frequency_cm-1": 269, "symmetry": "Ag", "relative_intensity": null, "raman_active": true, "kinetic_energy": "F 99%", "motion": "bends BeF₄ groups"}, {"frequency_cm-1": 345, "symmetry": "B1u (∥ c)", "relative_intensity": 2, "raman_active": false, "kinetic_energy": "F 92%", "motion": "bends BeF₄ groups"}, {"frequency_cm-1": 350, "symmetry": "B3u (∥ a)", "relative_intensity": 2, "raman_active": false, "kinetic_energy": "F 90%", "motion": "bends BeF₄ groups"}, {"frequency_cm-1": 363, "symmetry": "Ag", "relative_intensity": null, "raman_active": true, "kinetic_energy": "F 92%", "motion": "bends BeF₄ groups"}, {"frequency_cm-1": 365, "symmetry": "B2g", "relative_intensity": null, "raman_active": true, "kinetic_energy": "F 94%", "motion": "bends BeF₄ groups"}, {"frequency_cm-1": 385, "symmetry": "Au", "relative_intensity": null, "raman_active": false, "kinetic_energy": "F 89%", "motion": "bends BeF₄ groups"}, {"frequency_cm-1": 386, "symmetry": "B3g", "relative_intensity": null, "raman_active": true, "kinetic_energy": "F 90%", "motion": "bends BeF₄ groups"}, {"frequency_cm-1": 400, "symmetry": "Ag", "relative_intensity": null, "raman_active": true, "kinetic_energy": "F 90%", "motion": "bends BeF₄ groups"}, {"frequency_cm-1": 407, "symmetry": "B1u (∥ c)", "relative_intensity": 0, "raman_active": false, "kinetic_energy": "F 88%", "motion": "bends BeF₄ groups"}, {"frequency_cm-1": 412, "symmetry": "B2u (∥ b)", "relative_intensity": 0, "raman_active": false, "kinetic_energy": "F 88%", "motion": "bends BeF₄ groups"}, {"frequency_cm-1": 412, "symmetry": "B2g", "relative_intensity": null, "raman_active": true, "kinetic_energy": "F 92%", "motion": "bends BeF₄ groups"}, {"frequency_cm-1": 413, "symmetry": "B1g", "relative_intensity": null, "raman_active": true, "kinetic_energy": "F 89%", "motion": "bends BeF₄ groups"}, {"frequency_cm-1": 427, "symmetry": "B3u (∥ a)", "relative_intensity": 0, "raman_active": false, "kinetic_energy": "F 83%, Be 16%", "motion": "bends BeF₄ groups"}, {"frequency_cm-1": 590, "symmetry": "B3u (∥ a)", "relative_intensity": 0, "raman_active": false, "kinetic_energy": "F 98%", "motion": "stretches Be–F symmetrically"}, {"frequency_cm-1": 591, "symmetry": "Ag", "relative_intensity": null, "raman_active": true, "kinetic_energy": "F 98%", "motion": "stretches Be–F symmetrically"}, {"frequency_cm-1": 594, "symmetry": "B1u (∥ c)", "relative_intensity": 0, "raman_active": false, "kinetic_energy": "F 98%", "motion": "stretches Be–F symmetrically"}, {"frequency_cm-1": 616, "symmetry": "B2g", "relative_intensity": null, "raman_active": true, "kinetic_energy": "F 98%", "motion": "stretches Be–F symmetrically"}, {"frequency_cm-1": 707, "symmetry": "B3u (∥ a)", "relative_intensity": 8, "raman_active": false, "kinetic_energy": "Be 81%, F 18%", "motion": "stretches Be–F antisymmetrically"}, {"frequency_cm-1": 708, "symmetry": "Ag", "relative_intensity": null, "raman_active": true, "kinetic_energy": "Be 82%, F 18%", "motion": "stretches Be–F antisymmetrically"}, {"frequency_cm-1": 713, "symmetry": "B1u (∥ c)", "relative_intensity": 84, "raman_active": false, "kinetic_energy": "Be 83%, F 17%", "motion": "stretches Be–F antisymmetrically"}, {"frequency_cm-1": 733, "symmetry": "B2g", "relative_intensity": null, "raman_active": true, "kinetic_energy": "Be 83%, F 16%", "motion": "stretches Be–F antisymmetrically"}, {"frequency_cm-1": 802, "symmetry": "Ag", "relative_intensity": null, "raman_active": true, "kinetic_energy": "Be 81%, F 19%", "motion": "stretches Be–F antisymmetrically"}, {"frequency_cm-1": 809, "symmetry": "B3u (∥ a)", "relative_intensity": 79, "raman_active": false, "kinetic_energy": "Be 77%, F 23%", "motion": "stretches Be–F antisymmetrically"}, {"frequency_cm-1": 817, "symmetry": "B2g", "relative_intensity": null, "raman_active": true, "kinetic_energy": "Be 82%, F 18%", "motion": "stretches Be–F antisymmetrically"}, {"frequency_cm-1": 857, "symmetry": "B2u (∥ b)", "relative_intensity": 100, "raman_active": false, "kinetic_energy": "Be 84%, F 16%", "motion": "stretches Be–F antisymmetrically"}, {"frequency_cm-1": 867, "symmetry": "Au", "relative_intensity": null, "raman_active": false, "kinetic_energy": "Be 83%, F 17%", "motion": "stretches Be–F antisymmetrically"}, {"frequency_cm-1": 867, "symmetry": "B1g", "relative_intensity": null, "raman_active": true, "kinetic_energy": "Be 84%, F 15%", "motion": "stretches Be–F antisymmetrically"}, {"frequency_cm-1": 878, "symmetry": "B3g", "relative_intensity": null, "raman_active": true, "kinetic_energy": "Be 84%, F 16%", "motion": "stretches Be–F antisymmetrically"}, {"frequency_cm-1": 888, "symmetry": "B1u (∥ c)", "relative_intensity": 3, "raman_active": false, "kinetic_energy": "Be 77%, F 23%", "motion": "stretches Be–F antisymmetrically"}]}}, "structure": {"cell": {"a": 8.736, "b": 5.334, "c": 6.996}, "sites": [["Pb", "4c", 0.2428, 0.25, 0.2512], ["Be", "4c", 0.0584, 0.25, 0.764], ["F", "4c", 0.1328, 0.25, 0.5622], ["F", "4c", 0.2003, 0.25, 0.9021], ["F", "8d", -0.0329, 0.0091, 0.7954]], "relaxed_in": "r²SCAN+rVV10", "starting_structure": "a calculated one from the Materials Project"}, "ground_state": {"method": "r²SCAN+rVV10", "program": "dft", "energy_above_hull_meV_per_atom": 58, "magnetic_order": "none"}, "notes_on_the_results": {"notes": ["The second strongest line, at 713 cm⁻¹, is 84% as strong as the strongest, so a small error could make them change places. No line or strength counts as a value, since the structure is unstable.", "The Born charges, as means over directions and each element's atoms, are 3.07 for Pb, 2.07 for Be and −1.28 for F. A line's dipole needn't follow from the mean Born charges, since their principal values run from −2.18 to −0.66 for F.", "An imaginary frequency means that in r²SCAN+rVV10 the crystal would distort along that vibration. Moving the atoms along the vibration at 32i cm⁻¹ would lower the space group to P2_1/c.", "The remaining notes are on the crystal's structure and ground state.", "The crystal's relaxation moved far from the starting structure.", "The crystal lies 58 meV per atom above another structure of this formula, one built by analogy with a form of SrBeF₄, in space group P2_1/c."]}, "run_times": {"this_property": ["r²SCAN+rVV10 finite-difference Γ-point phonons with their ground state (24 atoms, 36 k-points): 80 s on 16 vCPUs (AMD EPYC).", "r²SCAN DFPT permittivity and Born charges with their ground state (24 atoms, 36 k-points, further k-points of its own for the field's response): 14 s on 16 vCPUs (AMD EPYC).", "Together these used 25 vCPU-minutes."]}}